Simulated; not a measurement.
{"formula": "Li3Ba2NbN4", "space_group": "C2/c", "property": "Seebeck coefficient against doping and temperature", "of": {"carriers": "electrons"}, "method": {"name": "Boltzmann equation at a constant relaxation time, on r²SCAN's bands with spin–orbit coupling", "program": "The DFT code and BoltzTraP2 26.3.1", "known_error": "In our only tests with gaps over 1 eV in r²SCAN, on three oxides and TiCoSb, whose gaps reach 2.2 eV, it fell short of all 14 measured coefficients, typically by a third."}, "notes": ["BoltzTraP2 interpolated the bands from 335 k-points that symmetry leaves distinct, and misses further points near the edges by about 2 meV.", "Each mass is that of one parabolic band with as many electrons and the same conductivity or Seebeck coefficient.", "The values without an axis are for grains of all orientations side by side. In so low a symmetry the axes are the conductivity's principal ones, which are found anew at each doping and temperature.", "While one sign of carrier conducts, the coefficient depends on how the relaxation time changes with energy, and not on its length. The second set of values has scattering in proportion to the density of states, which in doped crystals missed measurements by more, nearly always falling short, and sometimes had the wrong sign.", "Doping only moves the Fermi level in the static crystal's bands, which is crude at 10²¹ per cm³. Phonon drag and polarons are left out, and whether the crystal can be so doped or so heated isn't calculated.", "The remaining notes are on the crystal's structure and ground state.", "The gap in r²SCAN is typically 20 to 30% too narrow, by our tests."], "caution": "Some of these results are doubtful; see the notes after them.", "values": {"net_doping_per_cm3": [1e+18, 1e+19, 1e+20, 1e+21], "seebeck_coefficient_microvolt_per_K": {"300 K": [-680, -481, -285, -105], "600 K": [-749, -551, -353, -159], "900 K": [-782, -584, -385, -187]}, "seebeck_coefficient_with_scattering_by_density_of_states_microvolt_per_K": {"300 K": [-642, -445, -256, -106], "600 K": [-737, -539, -342, -154], "900 K": [-774, -576, -378, -181]}, "seebeck_coefficient_by_axis_microvolt_per_K": {"best conducting": {"300 K": [-673, -475, -278, -100], "600 K": [-742, -544, -346, -152], "900 K": [-774, -576, -377, -179]}, "second": {"300 K": [-693, -495, -297, -114], "600 K": [-763, -565, -367, -172], "900 K": [-796, -598, -399, -200]}, "third": {"300 K": [-680, -482, -285, -102], "600 K": [-746, -548, -350, -155], "900 K": [-779, -581, -382, -184]}}, "conductivity_over_relaxation_time_1e18_per_ohm_m_s": {"300 K": [0.017, 0.17, 1.6, 15], "600 K": [0.015, 0.15, 1.5, 14], "900 K": [0.014, 0.14, 1.4, 14]}, "conductivity_over_relaxation_time_by_axis_1e18_per_ohm_m_s": {"best conducting": {"300 K": [0.026, 0.26, 2.6, 22], "600 K": [0.022, 0.22, 2.2, 21], "900 K": [0.02, 0.2, 2.0, 19]}, "second": {"300 K": [0.013, 0.13, 1.3, 12], "600 K": [0.013, 0.13, 1.3, 13], "900 K": [0.013, 0.13, 1.3, 13]}, "third": {"300 K": [0.011, 0.11, 1.1, 9.5], "600 K": [0.0097, 0.097, 0.96, 9.1], "900 K": [0.009, 0.09, 0.9, 8.6]}}, "fermi_level_above_the_conduction_band_bottom_eV": {"300 K": [-0.14, -0.08, -0.02, 0.07], "600 K": [-0.33, -0.22, -0.1, 0.05], "900 K": [-0.54, -0.37, -0.18, 0.02]}, "conductivity_mass_in_electron_masses": {"300 K": [1.7, 1.7, 1.7, 1.9], "600 K": [1.9, 1.9, 1.9, 2.0], "900 K": [2.0, 2.0, 2.0, 2.1]}, "seebeck_mass_in_electron_masses": {"300 K": [4.2, 4.2, 4.2, 3.8], "600 K": [3.6, 3.6, 3.6, 3.3], "900 K": [3.1, 3.1, 3.1, 2.9]}, "highest_power_factor_over_relaxation_time_1e10_W_per_m_K2_s": {"300 K": 18, "600 K": 36, "900 K": 48}, "doping_at_that_power_factor_per_cm3": {"300 K": 4e+20, "600 K": 9e+20, "900 K": 1e+21}, "seebeck_coefficient_at_that_power_factor_microvolt_per_K": {"300 K": -168, "600 K": -168, "900 K": -187}, "gap_of_these_bands_eV": 2.82}, "structure": {"cell": {"a": 11.245, "b": 5.653, "c": 11.049, "beta": 118.75}, "sites": [["Li", "4e", 0, 0.1145, 0.25], ["Li", "8f", 0.1777, 0.2077, 0.544], ["Ba", "8f", 0.1518, 0.2821, 0.1113], ["Nb", "4e", 0, 0.6357, 0.25], ["N", "8f", 0.0777, 0.1611, 0.6624], ["N", "8f", 0.1376, 0.4282, 0.3873]], "relaxed_in": "r²SCAN", "starting_structure": "a calculated one from the Materials Project"}, "ground_state": {"method": "r²SCAN", "program": "dft", "energy_above_hull_meV_per_atom": 4, "magnetic_order": "none"}, "notes_on_the_results": {"notes": ["The bands have a gap of 2.82 eV, against a gap of 2.82 eV without spin–orbit coupling.", "Within 0.3 eV of their bottom, the conduction bands have minima at a point near k = (0.14, 0, −0.44) (2 valleys). Here k is in the reciprocal axes of the conventional cell. Valleys with a barrier of under 15 meV between them count as one.", "The highest power factor is sought among the dopings of 10¹⁷ to 10²¹ per cm³ that give the coefficient the carriers' own sign, and leave the Fermi level within 0.5 eV of the gap. At 900 K it is still rising at one of those limits."]}, "run_times": {"this_property": ["r²SCAN+SOC single point with band energies, 3 runs (20 atoms, 30 k-points): from 27 s (bands at 41 k-points) to 1.9 min (bands at 258 k-points) on 16 vCPUs (AMD EPYC), summing to 3.0 min.", "BoltzTraP2, band interpolation and Boltzmann transport (20 atoms, 18 bands, 335 irreducible k-points): 8 s on 4 vCPUs (AMD EPYC).", "BoltzTraP2, band interpolation and search for valleys (20 atoms, 18 bands, 335 irreducible k-points): 4 s on 4 vCPUs (AMD EPYC).", "Together these used 49 vCPU-minutes."]}}